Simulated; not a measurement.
{"series": "F that leaves one passivated site, to end in a nearby bond (at H114, a dangling bond on Si, backed by two Si and one O) in a stack of HfO₂/SiO₂ on Si(001), by the charge", "what_changes": "the charge", "about": "These values are gathered from the members' own records, and the series may have further members that aren't given here. A pair of members is compared in the methods that have both. The methods disagree on it if two put it in opposite orders, each by more than any stated margin, and it's otherwise too close to tell if one is within that margin. Signs are counted likewise. A percentage is null where the mean size is within the margin. Agreement between methods doesn't show that they're right.", "quantities": [{"quantity": "the reverse barrier, in eV", "methods_and_checks": [{"for": ["no added charge"], "about": "Plane-wave PAW DFT, with waves that fade out about a cutoff of 510 eV and end at 561, the one k-point (¼, ¼, ¼) and 0.01 eV of Gaussian smearing. A learned potential proposed each route, and r²SCAN and HSE06 each relaxed its ends and its elastic band, unless a member's note says otherwise. The other hybrids are single points on HSE06's path, and the other functionals on r²SCAN's. Each member has its own lowest route, so the partner atoms can differ, as well as what the series changes. A route has a start and an end. Each is this route's own local minimum, with the reactants or the products side by side, and their lowest form can lie well under it. A site alone was relaxed once from the clean stack's structure, with no search for lower forms. Against 10 measured activation energies of H₂'s reaction with dangling bonds and of the H's loss, with zero-point terms, HSE06 was 0.35 eV off on average (16% of their size). That missed our marks, but beat predicting no change between like cases. The others' mean misses were: HISS 0.36 eV (17%), r²SCAN 0.39 eV (18%). At the Si and Ge of a channel, its barriers counted from H₂ in the gas were on average 0.33 eV too low (21%), and its energies to free an H atom 0.48 eV too high (18%). Some of the measured barriers count from H₂ dissolved in the oxide, which could move that first error by 0.1 eV (6%) either way. Those are all in Si, SiGe, SiC or SiO₂, and no other material's, passivant's or step's energy was checked."}, {"for": ["+1"], "about": "Plane-wave PAW DFT, with waves that fade out about a cutoff of 510 eV and end at 561, the one k-point (¼, ¼, ¼) and 0.01 eV of Gaussian smearing. A learned potential proposed each route, and r²SCAN and HSE06 each relaxed its ends and its elastic band, unless a member's note says otherwise. The other hybrids are single points on HSE06's path, and the other functionals on r²SCAN's. Each member has its own lowest route, so the partner atoms can differ, as well as what the series changes. A route has a start and an end. Each is this route's own local minimum, with the reactants or the products side by side, and their lowest form can lie well under it. A site alone was relaxed once from the clean stack's structure, with no search for lower forms. Against 10 measured activation energies of H₂'s reaction with dangling bonds and of the H's loss, with zero-point terms, HSE06 was 0.35 eV off on average (16% of their size). That missed our marks, but beat predicting no change between like cases. The others' mean misses were: HISS 0.36 eV (17%), r²SCAN 0.39 eV (18%). At the Si and Ge of a channel, its barriers counted from H₂ in the gas were on average 0.33 eV too low (21%), and its energies to free an H atom 0.48 eV too high (18%). Some of the measured barriers count from H₂ dissolved in the oxide, which could move that first error by 0.1 eV (6%) either way. Those are all in Si, SiGe, SiC or SiO₂, and no other material's, passivant's or step's energy was checked. For HfO₂/SiO₂ on Si(001), the HSE06 barrier for holes from Si into amorphous SiO₂, as a mean over its interfaces, is 0.61 eV (14%) under the median of 4 laboratories' measurements. For HfO₂/SiO₂ on Si(001), the HSE06 barrier for holes from amorphous HfO₂ into amorphous SiO₂, as a mean over its interfaces, is 0.54 eV (53%) under the median of 2 laboratories' measurements. For HfO₂/SiO₂ on Si(001), the HSE06 barrier for electrons from the valence edge of Si into amorphous SiO₂, as a mean over its interfaces, is 0.63 eV (15%) under the median of 2 laboratories' measurements. "}], "members": [{"member": "no added charge", "note": "It breaks Si4–F290. It forms Si1–F290. In HSE06 and r²SCAN F290 ends on Si1 alone, and not midway in a bond.", "HSE06": 0.76, "HISS": 0.8, "r²SCAN": 0.76, "RPBE": 0.48}, {"member": "+1", "note": "It breaks Si1–Si10 and Si4–F290. It forms Si1–F290 and Si10–F290.", "HSE06": 1.16, "HISS": 1.37, "r²SCAN": 0.95}], "agreement": {"margin": 0.05, "all methods": {"on_each_member's_sign": {"agree": 2, "disagree": 0}, "on_each_pair's_order": {"agree": 1, "disagree": 0}}, "HISS against HSE06": {"on_each_member's_sign": {"agree": 2, "disagree": 0}, "on_each_pair's_order": {"agree": 1, "disagree": 0}, "mean_difference": 0.125, "mean_absolute_difference_as_percent_of_the_mean_size": 13.0, "mean_absolute_difference_in_changes_between_members_as_percent_of_their_mean_size": 42.5}, "r²SCAN against HSE06": {"on_each_member's_sign": {"agree": 2, "disagree": 0}, "on_each_pair's_order": {"agree": 1, "disagree": 0}, "mean_difference": -0.105, "mean_absolute_difference_as_percent_of_the_mean_size": 10.9, "mean_absolute_difference_in_changes_between_members_as_percent_of_their_mean_size": 52.5}}}, {"quantity": "the top's height over the separated reactants, with the site neutral, any molecule in the gas and any carrier at the band edge of Si, in eV", "methods_and_checks": [{"for": ["no added charge"], "about": "Plane-wave PAW DFT, with waves that fade out about a cutoff of 510 eV and end at 561, the one k-point (¼, ¼, ¼) and 0.01 eV of Gaussian smearing. A learned potential proposed each route, and r²SCAN and HSE06 each relaxed its ends and its elastic band, unless a member's note says otherwise. The other hybrids are single points on HSE06's path, and the other functionals on r²SCAN's. Each member has its own lowest route, so the partner atoms can differ, as well as what the series changes. A route has a start and an end. Each is this route's own local minimum, with the reactants or the products side by side, and their lowest form can lie well under it. A site alone was relaxed once from the clean stack's structure, with no search for lower forms. Against 10 measured activation energies of H₂'s reaction with dangling bonds and of the H's loss, with zero-point terms, HSE06 was 0.35 eV off on average (16% of their size). That missed our marks, but beat predicting no change between like cases. The others' mean misses were: HISS 0.36 eV (17%), r²SCAN 0.39 eV (18%). At the Si and Ge of a channel, its barriers counted from H₂ in the gas were on average 0.33 eV too low (21%), and its energies to free an H atom 0.48 eV too high (18%). Some of the measured barriers count from H₂ dissolved in the oxide, which could move that first error by 0.1 eV (6%) either way. Those are all in Si, SiGe, SiC or SiO₂, and no other material's, passivant's or step's energy was checked."}, {"for": ["+1"], "about": "Plane-wave PAW DFT, with waves that fade out about a cutoff of 510 eV and end at 561, the one k-point (¼, ¼, ¼) and 0.01 eV of Gaussian smearing. A learned potential proposed each route, and r²SCAN and HSE06 each relaxed its ends and its elastic band, unless a member's note says otherwise. The other hybrids are single points on HSE06's path, and the other functionals on r²SCAN's. Each member has its own lowest route, so the partner atoms can differ, as well as what the series changes. A route has a start and an end. Each is this route's own local minimum, with the reactants or the products side by side, and their lowest form can lie well under it. A site alone was relaxed once from the clean stack's structure, with no search for lower forms. Against 10 measured activation energies of H₂'s reaction with dangling bonds and of the H's loss, with zero-point terms, HSE06 was 0.35 eV off on average (16% of their size). That missed our marks, but beat predicting no change between like cases. The others' mean misses were: HISS 0.36 eV (17%), r²SCAN 0.39 eV (18%). At the Si and Ge of a channel, its barriers counted from H₂ in the gas were on average 0.33 eV too low (21%), and its energies to free an H atom 0.48 eV too high (18%). Some of the measured barriers count from H₂ dissolved in the oxide, which could move that first error by 0.1 eV (6%) either way. Those are all in Si, SiGe, SiC or SiO₂, and no other material's, passivant's or step's energy was checked. For HfO₂/SiO₂ on Si(001), the HSE06 barrier for holes from Si into amorphous SiO₂, as a mean over its interfaces, is 0.61 eV (14%) under the median of 4 laboratories' measurements. For HfO₂/SiO₂ on Si(001), the HSE06 barrier for holes from amorphous HfO₂ into amorphous SiO₂, as a mean over its interfaces, is 0.54 eV (53%) under the median of 2 laboratories' measurements. For HfO₂/SiO₂ on Si(001), the HSE06 barrier for electrons from the valence edge of Si into amorphous SiO₂, as a mean over its interfaces, is 0.63 eV (15%) under the median of 2 laboratories' measurements. "}], "members": [{"member": "no added charge", "note": "It breaks Si4–F290. It forms Si1–F290. In HSE06 and r²SCAN F290 ends on Si1 alone, and not midway in a bond.", "HSE06": 2.76, "HISS": 2.95, "r²SCAN": 2.68, "RPBE": 2.54}, {"member": "+1", "note": "It breaks Si1–Si10 and Si4–F290. It forms Si1–F290 and Si10–F290.", "HSE06": 2.77, "HISS": 2.81, "r²SCAN": 2.67}], "agreement": {"margin": 0.05, "all methods": {"on_each_member's_sign": {"agree": 2, "disagree": 0}, "on_each_pair's_order": {"agree": 0, "disagree": 0, "too_close_to_tell": 1}}, "HISS against HSE06": {"on_each_member's_sign": {"agree": 2, "disagree": 0}, "on_each_pair's_order": {"agree": 0, "disagree": 0, "too_close_to_tell": 1}, "mean_difference": 0.115, "mean_absolute_difference_as_percent_of_the_mean_size": 4.2, "mean_absolute_difference_in_changes_between_members_as_percent_of_their_mean_size": null}, "r²SCAN against HSE06": {"on_each_member's_sign": {"agree": 2, "disagree": 0}, "on_each_pair's_order": {"agree": 0, "disagree": 0, "too_close_to_tell": 1}, "mean_difference": -0.09, "mean_absolute_difference_as_percent_of_the_mean_size": 3.3, "mean_absolute_difference_in_changes_between_members_as_percent_of_their_mean_size": null}}}]}